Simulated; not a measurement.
{"formula": "Zr2Co2Zn3", "space_group": "C2/m", "property": "magnetocrystalline anisotropy and orbital moments", "method": {"name": "r²SCAN with spin–orbit coupling, in the projected form, by second variation, summed by tetrahedra", "program": "dft", "known_error": "On 20 ferromagnetic metals in our tests, given their measured structures and orders, it had the measured easy direction for 16 and the anisotropy constant within a factor of two for 10, but another order can reverse its sign. r²SCAN has no unique form for spins that can tilt. On 60 random magnets with small cells, in the DFT code but with smearing, older PAW data and coarser k-meshes, the spin–orbit part in its multicollinear form, which we trust less, differed from the projected form's by a median of 21%, and had the other sign for 6. In the projected form, second variation came within 10% of self-consistent runs for 56 of the 58 of those that had both."}, "notes": ["The anisotropy is for 0 K, and includes the dipolar energy. We haven't tested the orbital moments against measurements.", "The remaining notes are on the crystal's structure and ground state.", "r²SCAN puts the magnetic metals Cr, Fe and Co too low in energy beside many of their compounds, so one that has been made can seem unstable, most of all where that element is among its competing phases.", "r²SCAN can give a metal moments that are too large, or that the real one lacks, and can choose the wrong order."], "values": {"anisotropy_constant_MJ_per_m3": 0.25, "anisotropy_energy_meV_per_magnetic_atom": 0.084, "easy_axis": "[1 0 −0.53]", "hard_axis": "[0.36 0 1]", "direction_is_clear_of_the_k_point_error": true, "orbital_moments_μB": {"spins along [1 0 −0.53]": {"Zr": 0.003, "Co": 0.061}, "spins along b": {"Zr": -0.005, "Co": 0.051}}}, "structure": {"cell": {"a": 9.116, "b": 4.08, "c": 5.99, "beta": 104.28}, "sites": [["Zr", "4i", 0.377, 0, 0.6471], ["Co", "4i", 0.0932, 0, 0.6577], ["Zn", "2a", 0, 0, 0], ["Zn", "4i", 0.2939, 0, 0.123]], "relaxed_in": "r²SCAN", "starting_structure": "a calculated one from the Alexandria database"}, "ground_state": {"method": "r²SCAN", "program": "dft", "energy_above_hull_meV_per_atom": 85, "magnetic_order": "antiferromagnetic"}, "notes_on_the_results": {"notes": ["In the calculated order, spins are parallel out to 4.08 Å, and opposed in all of the Co–Co pairs at 4.31 Å and in none at 4.64 Å. The real crystal's pattern can be another.", "Spin–orbit coupling is added to the collinear state by second variation. In r²SCAN the spin moments within atomic spheres are Zr ±0.04, Co ±1.14 μB.", "The easiest direction is [1 0 −0.53]. Spins along b cost 0.084 meV per magnetic atom more, and along [0.36 0 1], the hardest, 0.147. The barrier between the first two is K = 0.250 MJ/m³, to within about 0.010 from the k-points and how they are summed.", "In meV per magnetic atom, the energy along b less that along [1 0 −0.53] is made of +0.090 from spin–orbit coupling in second variation with smearing, +0.000 from removing the smearing and −0.005 from the dipolar fields between the atoms (without a sample's shape). Half the change in each element's spin–orbit energy is Zr −0.010, Co +0.088, Zn +0.011. That splits what two elements cause together equally between them, and would add up to the first part if second order were exact.", "Orbital moments are means over a site's atoms, projected on orthogonalised (Löwdin) atomic orbitals, in second variation, and positive where parallel to the atom's spin.", "The dipolar part is summed over the spin density of the run without spin–orbit coupling. It leaves out each atom's field on itself, taking an atom to be all the points that lie nearest to it. With touching spheres as the atoms, it would be −0.006 meV per magnetic atom, in place of −0.005.", "In its projected form, r²SCAN sees the spin density only along the direction that is being tested, so a tilt of the spins away from that direction has no exchange field.", "The finest k-mesh has 1,536 points. The directions' energies are summed on it by tetrahedra, which have no smearing but converge more slowly with the k-mesh. The density, the spin and orbital moments and the elements' shares have a Gaussian smearing of 0.1 eV. The PAW data and the cutoff, of 561 eV, are the defaults of the DFT code."]}, "run_times": {"this_property": ["r²SCAN single point (14 atoms, 192 k-points, spin-polarised): 48 s on 8 vCPUs (Intel Xeon).", "NumPy and SciPy, dipolar sum over the spin density: 9 s on 8 vCPUs (Intel Xeon).", "r²SCAN single point with force-theorem magnetic anisotropy, continued from the converged state (14 atoms, 192 k-points, 1,536-point k-mesh for the non-self-consistent bands, spin-polarised): 11 min on 8 vCPUs (Intel Xeon).", "Together these used 98 vCPU-minutes."]}}